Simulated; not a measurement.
{"formula": "FeCo2NiN", "space_group": "P4/mmm", "property": "orbital make-up of the electronic states", "method": {"name": "r²SCAN, with Löwdin's projections of the states", "program": "our DFT code", "known_error": "In our tests on 61 crystals, our DFT code and VASP agreed within 0.05 eV on a centre and 1 point on a share nine times in ten, but another choice of orbitals often changes a share by 10 to 60% of itself, and typically moves a centre by 0.1 eV, or by 0.3 for an early metal's d and 0.7 for a metal's p."}, "notes": ["Our DFT code projects the states on free atoms' orbitals, made orthogonal by Löwdin's method, and our own script averages over energy, so counts and shares are approximate.", "A shell's centre is the mean energy of the middle 80% of its filled states, over all its element's atoms, and its marks are the means around their 10% and 90% points. Its count includes its share of the bonds, so a formally empty shell has one too.", "What a shell has below the lowest energy that is counted, as in the 2s bands of N, O and F, is left out, so its count can be short.", "Energies are from the Fermi level, and states are counted down to −12 eV. A shell may have gaps between its marks, so its centre is a mean and needn't be a level. Weight in a distant band can pull a mark far out, and the centre too.", "Densities of states are of both spins, and are converged to about 5%, except beside narrow peaks and in dips. Those at the Fermi level are averaged over about 0.1 eV, so beside a steep edge they take in its tail.", "The rest of the states lies in shells that aren't named, such as most elements' outer s, or in no orbital, as between the atoms. Most metals' empty p shells aren't projected on, so their neighbours' counts and shares take in part of that weight.", "The remaining notes are on the crystal's structure and ground state.", "r²SCAN can give a metal moments that are too large, or that the real one lacks, and can choose the wrong order."], "structure": {"cell": {"a": 3.687, "c": 3.796}, "sites": [["Fe", "1a", 0, 0, 0], ["Co", "2e", 0, 0.5, 0.5], ["Ni", "1c", 0.5, 0.5, 0], ["N", "1b", 0, 0, 0.5]], "relaxed_in": "r²SCAN", "starting_structure": "a calculated one from the Alexandria database"}, "values": {"filled_shells": {"Fe 3d": {"electrons_per_atom": 6.5, "centre_eV": -3.43, "lower_mark_eV": -6.0, "upper_mark_eV": -1.2}, "Co 3d": {"electrons_per_atom": 7.7, "centre_eV": -2.58, "lower_mark_eV": -5.4, "upper_mark_eV": -0.7}, "Ni 3d": {"electrons_per_atom": 8.8, "centre_eV": -1.98, "lower_mark_eV": -3.6, "upper_mark_eV": -0.8}, "N 2p": {"electrons_per_atom": 4.4, "centre_eV": -7.18, "lower_mark_eV": -8.8, "upper_mark_eV": -2.9}}, "states_at_the_fermi_level_per_eV_per_atom": 0.66, "mean_states_per_eV_per_atom_in_ranges_from_the_fermi_level": {"−1.5 to 0 eV": 1.09, "−0.3 to 0 eV": 0.66, "0 to 0.3 eV": 0.54, "0 to 1.5 eV": 0.78}, "shares_at_the_fermi_level_percent": {"Co 3d": 45, "Ni 3d": 25, "Fe 3d": 19, "N 2p": 5, "the rest": 6}, "states_at_the_fermi_level_per_eV_per_atom_of_its_element": {"Fe 3d": 0.64, "Co 3d": 0.75, "Ni 3d": 0.81, "N 2p": 0.17}}, "ground_state": {"method": "r²SCAN", "program": "our DFT code", "energy_above_hull_meV_per_atom": 93, "magnetic_order": "ferromagnetic"}, "notes_on_the_results": {"notes": ["Within 1.5 eV of the Fermi level the density of states, per eV and atom and averaged over about 0.1 eV, is highest (1.81) at the lower end of that range. Within 1.5 eV of the Fermi level it is lowest (0.39) at +1.35 eV."]}, "run_times": {"this_property": ["Our DFT code, r²SCAN single point with density of states (5 atoms, 900 k-points, 5,508-point k-mesh for the density of states, spin-polarised): 12 s on 16 vCPUs (AMD EPYC)."]}}